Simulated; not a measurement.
{"formula": "SrMgGe", "space_group": "P4/nmm", "property": "lattice thermal conductivity", "of": {"temperature_K": 300}, "method": {"name": "the phonons' Boltzmann equation with three-phonon, four-phonon and isotope scattering but none by electrons, and wave-like tunnelling between branches, on forces from r²SCAN", "program": "The DFT code, phono3py 4.13 and FourPhonon 1.3, with our own scripts for the force constants", "known_error": "In our test of r²SCAN near 300 K on 44 crystals that are bonded in three dimensions, it lay typically 13% above single crystals' measured values and 50% above polycrystals', and one in ten was off by a factor of 2. None of those was a metal or a magnet, or held hydrogen."}, "notes": ["The crystal is taken as perfectly ordered, and any mixing of its elements on one kind of site, as in a solid solution, would usually lower the conductivity, and greatly if their masses differ widely.", "The conductivity is a mean over directions, for the perfect lattice as it is at 0 K, whether or not that survives to this temperature.", "The force constants were fitted to the forces in 108 randomly displaced supercells, without the long-range forces of Born charges, which need a gap.", "In r²SCAN the crystal has no gap, or one of under 0.1 eV. Heat that electrons carry, which is most of a good metal's, is left out, and so is their scattering of phonons. In our test, InAs, InSb and black phosphorus, whose calculated gaps are under 0.1 eV, came within 13% of their measured conductivities. Cu, TiC and θ-TaN came within 15% of the lattice's part in published calculations that have that scattering, but W was 4 times as high. Al was about 2 to 3.5 times as high as published even without it. TiN, HfN, TaC and NbC, which were checked for their high values, were 4 to 9 times as high as published lattice parts.", "The strongest bonds set the cubic forces' share, which says little of a loosely held atom.", "The carriers' medians are weighted by the heat that each mode carries, and that of the free path needn't be the product of the other two. These medians follow whichever modes still carry the heat, so more scattering can raise them.", "Branches are counted from the lowest at each wavevector.", "The phonons' mesh has 2,025 wavevectors, and a listed mode's share of the heat is that of all its equivalent wavevectors together. The modes nearest Γ also stand for the longer waves that the mesh misses, so their shares, and those of the lowest frequencies, depend on the mesh.", "Tunnelling between branches is in the conductivity, and is left out of the shares of the heat and of the medians.", "The grains' walls are taken to scatter every phonon. The values by axis within one grain include tunnelling.", "The heat capacity and the diffusivity too are the vibrations' alone.", "The supercells' electrons are smeared by 0.2 eV, which weakens any anomaly that comes from the Fermi surface.", "Wavevectors q are in the reciprocal axes of the conventional cell."], "caution": "The crystal's structure or ground state is in some doubt; see the notes after the results.", "values": {"conductivity_W_per_m_K": 4.6, "conductivity_by_axis_W_per_m_K": {"a": 4.9, "b": 4.9, "c": 4.0}, "isotopically_pure_conductivity_W_per_m_K": 4.8, "conductivity_in_100_nm_grains_W_per_m_K": 3.5, "conductivity_by_axis_within_one_100_nm_grain_W_per_m_K": {"a": 3.7, "b": 3.7, "c": 3.0}, "frequency_below_which_heat_is_carried_in_100_nm_grains_cm-1": {"50%": 82, "90%": 143}, "percent_of_heat_by_the_lowest_three_branches_in_100_nm_grains": 55, "lattice_thermal_diffusivity_mm2_per_s": 3.1, "isochoric_heat_capacity_MJ_per_m3_K": 1.5, "heat_carriers": {"median_free_path_nm": 20, "median_speed_km_per_s": 2.3, "median_lifetime_ps": 8.9, "percent_of_heat_capacity_that_carries_half_the_heat": 3.3}, "frequency_below_which_heat_is_carried_cm-1": {"50%": 74, "90%": 130}, "percent_of_heat_by_frequency_cm-1": {"0 to 25": 12, "25 to 50": 17, "50 to 75": 23, "75 to 100": 23, "100 to 125": 13, "125 to 150": 4, "150 to 175": 0, "175 to 200": 1, "200 to 225": 3, "over 225": 4}, "percent_of_heat_by_branch": {"1": 18, "2": 20, "3": 25, "4": 5, "5": 9, "6": 7, "7 to 18": 16}, "modes_that_carry_the_most_heat": [{"branch": 3, "at": "q = (1/15, 0, 0)", "equivalent_wavevectors": 4, "frequency_cm-1": 24, "speed_km_per_s": 4.8, "lifetime_ps": 61, "percent_of_heat": 3.0}, {"branch": 3, "at": "q = (1/15, 0, 1/9)", "equivalent_wavevectors": 8, "frequency_cm-1": 33, "speed_km_per_s": 4.7, "lifetime_ps": 29, "percent_of_heat": 2.3}, {"branch": 1, "at": "q = (1/15, 0, 0)", "equivalent_wavevectors": 4, "frequency_cm-1": 14, "speed_km_per_s": 3.0, "lifetime_ps": 76, "percent_of_heat": 1.4}, {"branch": 1, "at": "q = (1/15, 0, 1/9)", "equivalent_wavevectors": 8, "frequency_cm-1": 17, "speed_km_per_s": 2.5, "lifetime_ps": 62, "percent_of_heat": 1.4}, {"branch": 3, "at": "q = (0, 0, 1/9)", "equivalent_wavevectors": 2, "frequency_cm-1": 20, "speed_km_per_s": 4.2, "lifetime_ps": 60, "percent_of_heat": 1.1}, {"branch": 3, "at": "q = (2/15, 1/15, 1/9)", "equivalent_wavevectors": 16, "frequency_cm-1": 56, "speed_km_per_s": 4.3, "lifetime_ps": 9.8, "percent_of_heat": 1.0}, {"branch": 2, "at": "q = (1/15, 1/15, 1/9)", "equivalent_wavevectors": 8, "frequency_cm-1": 26, "speed_km_per_s": 3.0, "lifetime_ps": 35, "percent_of_heat": 1.0}, {"branch": 3, "at": "q = (2/15, 1/15, 2/9)", "equivalent_wavevectors": 16, "frequency_cm-1": 66, "speed_km_per_s": 4.0, "lifetime_ps": 12, "percent_of_heat": 1.0}], "heat_capacity_weighted_anharmonic_linewidth_percent_of_frequency": 1.3, "cubic_forces_at_classical_thermal_displacements_percent_of_harmonic": 17, "four_phonon_percent_of_heat_carrying_phonons_scattering": 9, "tunnelling_percent_of_conductivity": 2}, "structure": {"origin_choice": 2, "cell": {"a": 4.555, "c": 7.567}, "sites": [["Sr", "2c", 0.25, 0.25, 0.3406], ["Mg", "2a", 0.75, 0.25, 0], ["Ge", "2c", 0.25, 0.25, 0.7806]], "relaxed_in": "r²SCAN", "starting_structure": "a calculated one from the Open Quantum Materials Database"}, "ground_state": {"method": "r²SCAN", "program": "dft", "energy_above_hull_meV_per_atom": 0, "magnetic_order": "none"}, "notes_on_the_results": {"notes": ["The conductivity would be 11% higher without four-phonon scattering, and 3% lower in the relaxation-time approximation.", "Our own correction for the longest sound waves, which phono3py's mesh samples poorly, gives 7% of the conductivity.", "By the fitted force constants, the lowest optical mode at Γ is 95 cm⁻¹, moving the atoms mostly perpendicular to c, with 79% of its kinetic energy on Sr and 21% on Ge; and the lowest mode of the waves that double the cell, at Z, is 50 cm⁻¹, moving the atoms mostly perpendicular to c, with 53% of its kinetic energy on Ge, 29% on Sr and 17% on Mg. A mode can be low because its atoms are heavy, so these shares needn't show which atom is held most loosely.", "A separate calculation of its harmonic spectrum, by frozen waves, found no imaginary mode at its own wavevectors.", "The remaining notes are on the crystal's structure and ground state.", "The ground state's bands, in r²SCAN, touch or overlap only slightly, and that functional can close a real gap."]}, "run_times": {"this_property": ["Drawing of randomly displaced supercells: 1 s on 4 vCPUs (AMD EPYC).", "r²SCAN single point, 112 runs: from 7 s (18 atoms, 36 k-points) to 43 s (30 atoms, 4×4×4 k-mesh) on 16 vCPUs (AMD EPYC), summing to 32 min.", "phono3py and FourPhonon, phonon Boltzmann transport with three-phonon scattering and randomly sampled four-phonon processes, after a fit of force constants to given forces (6 atoms, 2,025 three-phonon q-points): 4.9 min on 16 vCPUs (AMD EPYC).", "Together these used 9.7 vCPU-hours."]}}